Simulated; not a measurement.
{"formula": "Mg4HfPd5", "space_group": "P4/mmm", "property": "optical response and colour of a metal", "method": {"name": "r²SCAN", "program": "dft", "known_error": "In our tests on 21 metals, its reflectance near 633 nm missed the measured one by 4 percentage points in the median, but by 19 to 28 in copper, TiN and AuAl₂, and in an earlier test by 38 in VN."}, "notes": ["The spectrum is that of independent particles, without local fields or spin–orbit coupling. The free electrons' damping isn't calculated, but taken as 0.1 eV. The transitions between bands are smeared by 0.1 eV, and their lifetimes, which would smooth peaks and dips, are left out.", "A reflectance is a flat surface's at normal incidence, and the colour is that of its mirror reflection in daylight. They and ε are means over polarisations. The film is free-standing and has that mean ε, and the sunlight is AM1.5G. The sphere is far smaller than the wavelength, and a value for a range is a mean over photon energy.", "The lowest plasmon is taken as the first energy at which ε₁ rises through zero with an ε₂ under 2, or under 5 if that zero is sharp. The strongest peak of energy loss can lie far higher. Over 8 eV ε₁ often grazes zero, so the plasmon can be many eV wide, and another zero could have counted. Its energy hasn't been tested against measurement."], "values": {"unscreened_plasma_energy_of_free_electrons_eV": 5.95, "least_unscreened_plasma_energy_over_polarisations_eV": 5.87, "polarisation_of_plasmon_and_onset": "none, as they are those of the mean ε", "lowest_plasmon_eV": 13.02, "interband_onset_eV": null, "reflectance_percent": {"450 nm": 47, "550 nm": 59, "633 nm": 66, "650 nm": 67}, "permittivity_at_633_nm": {"ε1": -8.7, "ε2": 9.2}, "interband_ε2": {"0.5 eV": 93, "0.75 eV": 33, "1 eV": 17, "1.25 eV": 11, "1.5 eV": 7.8, "2 eV": 8.5, "3 eV": 6.5, "5 eV": 5.7}, "plasmonic_quality_−ε1/ε2_at_633_nm": 0.95, "colour_CIELAB": {"L*": 82, "a*": 1, "b*": 11, "C*": 11}, "sunlight_absorbed_by_an_opaque_piece_percent": 28, "daylight_through_a_10_nm_film_percent": 43, "width_of_hyperbolic_range_eV": 0.0, "absorption_of_a_small_sphere_in_water_um2_per_um3": {"400 to 700 nm": 33, "700 to 1350 nm": 3.9}, "mean_interband_ε2_from_800_to_2500_nm": 25}, "structure": {"cell": {"a": 3.194, "c": 16.013}, "sites": [["Mg", "2g", 0, 0, 0.2082], ["Mg", "2g", 0, 0, 0.4027], ["Hf", "1a", 0, 0, 0], ["Pd", "1d", 0.5, 0.5, 0.5], ["Pd", "2h", 0.5, 0.5, 0.1039], ["Pd", "2h", 0.5, 0.5, 0.3054]], "relaxed_in": "r²SCAN", "starting_structure": "a calculated one from the Alexandria database"}, "ground_state": {"method": "r²SCAN", "program": "dft", "energy_above_hull_meV_per_atom": 15, "magnetic_order": "none"}, "notes_on_the_results": {"notes": ["The free electrons' plasma energy is 5.95 eV (5.9 across c and 6.1 along c). The mean ε₁ first rises through zero at 3.53 eV, but with an ε₂ of 6.3 that is too damped to count as a plasmon. The lowest zero that is sharp, or has little loss, is the plasmon at 13.02 eV.", "The mean ε₂ of the transitions between bands is already over 1 at 0.3 eV, the lowest energy that is looked at, so no onset is given. A clear window, in which it stays under 1 just above the plasmon, is looked for only where the plasmon lies under 5 eV.", "At 633 nm, depending on the polarisation, it reflects 63% across c and 71% along c, a contrast of 8 points.", "The absorption of a small sphere of it in water has no strong, clear peak between 0.5 and 5 eV, but rises to 77 μm² per μm³ by 5 eV. The sphere's plasmon needs ε₁ near −3.5 and a small ε₂.", "From 3.84 eV to 5.26 eV, ε₁ is negative for one polarisation and positive for another, and that is the widest of several such stretches. But to count as hyperbolic it has to be larger in size than ε₂ in both, and no such range is 0.05 eV wide. Within that stretch it comes nearest at 4.12 eV, where ε is −1.1 + 7.5i across c and 0.73 + 6.0i along c."]}, "run_times": {"this_property": ["r²SCAN single point with independent-particle optics (10 atoms, 392 k-points, 162 bands, k·p interpolation between the k-points): 2.6 min on 4 vCPUs (AMD EPYC)."]}}